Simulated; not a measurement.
{"formula": "BaAg2GeSe3S", "space_group": "P1", "property": "second-order optical susceptibility", "method": {"name": "r²SCAN perturbation theory to third order, for the electrons at low frequency with the ions held, on the structure from r²SCAN+rVV10", "program": "The DFT code, with our own scripts for the figures over directions", "known_error": "The error of these figures isn't known, since our tests against measurement counted no such run."}, "notes": ["The response has local fields but no excitons, and keeps r²SCAN's own gap, which is about 0.6 eV on its k-mesh, though a mesh can miss the band edges.", "The remaining notes are on the crystal's structure and ground state.", "r²SCAN+rVV10 puts Cu's and Ag's filled d levels too high, so such a compound's gap is typically 0.6 to 1.1 eV too narrow, and can close."], "caution": "Some of these results are doubtful; see the notes after them.", "structure": {"cell": {"a": 6.412, "b": 6.456, "c": 6.472, "alpha": 112.32, "beta": 114.46, "gamma": 101.35}, "sites": [["Ag", "1a", 0, 0, 0], ["Ag", "1a", 0.3587, 0.3601, 0.9683], ["Ba", "1a", 0.1812, 0.6716, 0.4926], ["Ge", "1a", 0.6652, 0.178, 0.4909], ["Se", "1a", 0.0225, 0.5324, 0.8766], ["Se", "1a", 0.6435, 0.1465, 0.1062], ["Se", "1a", 0.7098, 0.8253, 0.4944], ["S", "1a", 0.3199, 0.1973, 0.4829]], "relaxed_in": "r²SCAN+rVV10", "starting_structure": "a calculated one from the Open Quantum Materials Database"}, "values": {"powder_d_pm_per_V": null, "largest_d_with_pump_and_harmonic_polarised_alike_pm_per_V": null}, "ground_state": {"method": "r²SCAN+rVV10", "program": "dft", "energy_above_hull_meV_per_atom": 3, "magnetic_order": "none"}, "notes_on_the_results": {"notes": ["This run failed a check, so its figures are only in these notes, as calculated, and aren't given as values. In r²SCAN+rVV10 the least direct gap is only 0.57 eV, under our limit of 0.7 eV, below which a response of third order depends strongly on the gap, and may not be converged.", "d = χ⁽²⁾/2 in pm/V, with x along a and y in the plane of a and b: d₁₁ = −24.8, d₂₂ = −24.3, d₂₃ = +10.5, d₁₃ = +9.65, d₃₁ = −9.24, d₁₂ = +8.31, d₃₂ = +4.08, d₃₃ = +1.68, d₁₆ = +1.27, d₁₄ = −0.43, and symmetry gives the rest.", "Kurtz and Perry's root mean square over orientations, as for a powder, is 17.1 pm/V. With the pump and its harmonic polarised alike, d reaches 27.7 pm/V, at θ = 85° from z and φ = −77° from x.", "The electrons' refractive index at low frequency is 2.480 for light polarised at θ = 87° from z and φ = −133° from x; 2.629 at θ = 51° from z and φ = 134° from x; 2.721 at θ = 39° from z and φ = −39° from x (x lies along a, and z is normal to a and b). Miller's ratio, the powder's d over the cube of the mean susceptibility of 5.82, is 0.086 pm/V. The run bounds its own numerical error at 0.11 pm/V in an entry of d."]}, "run_times": {"this_property": ["r²SCAN DFPT Raman tensors and χ⁽²⁾ with their ground state (8 atoms, 4×4×4 k-mesh, 7×7×7 k-mesh for the density and further k-points of its own for the field's response): 28 min on 16 vCPUs (Intel Xeon)."]}}